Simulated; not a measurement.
{"molecule": "TaF4(SMe)", "what": "The cross section and rate for the ionisation of tetrafluoro(methanethiolato)tantalum by electrons, with its polarisability, in the gas", "formula": "CH3F4STa", "ligands": {"SMe": "methanethiolato"}, "about": "Each species is calculated as one molecule in vacuum, in its lowest form found. Molecules are chosen to fill series, and some have never been made.", "series": ["The ions of TaF4X, in the gas"], "method": {"structure": "The lowest form found of the neutral, a singlet, from starts that the learned potential OrbMol-v2 proposed. It was relaxed in ωB97X-D3(BJ), in PySCF.", "cross_section": "The binary-encounter-Bethe (BEB) model of Kim and Rudd (Phys. Rev. A 50, 3954), a formula with no fitted constant, on the binding and kinetic energies of Hartree–Fock orbitals from PySCF 2.15.1. Those are in def2-TZVP. The level with the largest share (96%) of the orbital that ωB97X-D3(BJ)'s ion lacks is moved to ωB97M-V's vertical ionisation energy, as is any that lies above that, and the others keep Hartree–Fock's energies, which are often too deep. The rates depend strongly on those levels, so they're rougher than the peak. It's the total over all the ions that a collision gives, but leaves out excitation followed by autoionisation. Orbitals of like energies are listed together. Atoms beyond Ne have that basis uncontracted, and SBKJC core potentials, after Huo and Kim (Chem. Phys. Lett. 319, 576). Ionisation from those cores is left out.", "on_G₀W₀'s_levels": "The same sum, on ωB97X-D3(BJ)'s orbitals in that basis, with their binding energies from PySCF's G₀W₀ (density-fitted, by analytic continuation), and with no level moved. Each estimates a band of the photoelectron spectrum, without spin–orbit coupling, though beyond about 20 eV a real band often breaks up into satellites. Levels that DFT puts deeper than 40 eV only keep DFT's energies, and are marked so. A level's make-up is Löwdin's, in the free atoms' orbitals.", "dipole_and_polarisability": "ωB97M-V without its VV10 term, in PySCF, with all electrons in x2c-TZVPPall and diffuse functions. The polarisability is the electronic part alone, from the dipole in small static fields."}, "checks_against_measurements": ["On 1 measured peak cross section of a transition metal's compound, BEB on Hartree–Fock's levels is off by 0.30 Å² (2.0%), but that is too few to judge. BEB on G₀W₀'s levels is off by 9.7%.", "The rates, and the cross sections away from the peak, aren't checked.", "On 23 measured first photoelectron bands of transition metals' compounds (mostly closed shells), G₀W₀ is off by a mean of 0.25 eV (2.6%) and at most 0.7 eV, which passes the limit of 5% that was set beforehand. Their deeper levels aren't checked.", "On 16 measured polarisabilities (of hydrides, halides, three metallocenes and OsO4), ωB97M-V is off by a mean of 0.31 Å³ (3.6%), which passes the limit of 6% that was set beforehand, as do its trends. It had no case like this one, so this counts as unchecked."], "vertical_ionisation_energy_eV": {"ωB97M-V": 10.22, "PBE0-D3(BJ)": 10.15, "r²SCAN-D4": 10.07, "B2GP-PLYP-D3(BJ)": 10.23, "CCSD(T)": 10.33}, "Hartree–Fock_orbitals_[binding_eV,kinetic_eV,electrons]": [[11.0, 22.0, 2, "moved to the ionisation energy"], [12.2, 25.7, 2], [14.4, 30.4, 2], [16.6, 38.9, 2], [16.7, 28.4, 2], [17.5, 87.4, 4], [17.9, 81.0, 4], [18.1, 73.5, 2], [18.3, 82.4, 2], [18.7, 78.6, 2], [19.3, 76.5, 4], [19.8, 75.8, 4], [20.4, 78.7, 2], [23.9, 24.4, 2], [28.8, 23.8, 2], [42.2, 107.2, 4], [43.3, 104.5, 4], [54.2, 47.7, 6], [92.9, 36.2, 2], [307.0, 435.9, 2], [715.9, 1013.4, 8]], "BEB_cross_section_Å²": {"12 eV": 0.277, "15 eV": 1.01, "20 eV": 2.75, "30 eV": 6.76, "50 eV": 10.7, "70 eV": 12.1, "100 eV": 12.5, "200 eV": 10.9, "500 eV": 6.89, "1000 eV": 4.32}, "its_peak": {"eV": 96, "Å²": 12.5}, "BEB_rate_coefficient_for_Maxwellian_electrons_m³_per_s": {"kT = 2 eV": {"value": 1.7e-16, "with_the_methods'_highest_and_lowest_ionisation_energies": [1.6e-16, 1.8e-16]}, "kT = 3 eV": {"value": 1.5e-15, "with_the_methods'_highest_and_lowest_ionisation_energies": [1.4e-15, 1.5e-15]}, "kT = 5 eV": {"value": 1.1e-14, "with_the_methods'_highest_and_lowest_ionisation_energies": [1.1e-14, 1.1e-14]}, "kT = 10 eV": {"value": 6.6e-14, "with_the_methods'_highest_and_lowest_ionisation_energies": [6.6e-14, 6.7e-14]}}, "on_G₀W₀'s_levels": {"G₀W₀_levels_[binding_eV,kinetic_eV,electrons,make-up]": [[10.4, 24.0, 2, "79% S 3p"], [11.4, 27.8, 2, "68% S 3p"], [13.5, 37.6, 2, "38% S 3p, 29% C 2p"], [14.8, 89.7, 2, "98% F 2p"], [14.9, 74.3, 2, "75% F 2p"], [15.2, 82.5, 4, "90% F 2p"], [15.5, 81.3, 2, "90% F 2p"], [15.6, 54.2, 2, "47% F 2p, 31% C 2p"], [15.8, 62.5, 2, "63% F 2p, 20% C 2p"], [16.0, 53.8, 2, "50% F 2p, 27% C 2p"], [16.1, 69.1, 2, "73% F 2p"], [16.7, 65.5, 2, "71% F 2p"], [16.8, 78.7, 2, "80% F 2p"], [17.1, 70.1, 2, "78% F 2p, 21% Ta 5d"], [17.2, 79.4, 2, "86% F 2p"], [17.6, 79.2, 2, "81% F 2p"], [20.9, 25.6, 2, "37% S 3s, 20% C 2s"], [24.9, 23.5, 2, "36% S 3s, 33% C 2s"], [36.1, 109.5, 4, "92% F 2s"], [36.9, 105.6, 4, "86% F 2s"], [48.6, 46.8, 6, "95% Ta 5p", "DFT's"], [82.9, 36.6, 2, "98% Ta 5s", "DFT's"], [280.9, 435.5, 2, "99% C 1s", "DFT's"], [674.2, 1012.9, 8, "100% F 1s", "DFT's"]], "BEB_cross_section_Å²": {"12 eV": 0.296, "15 eV": 1.12, "20 eV": 3.84, "30 eV": 8.53, "50 eV": 12.9, "70 eV": 14.4, "100 eV": 14.7, "200 eV": 12.7, "500 eV": 7.97, "1000 eV": 4.97}, "its_peak": {"eV": 92, "Å²": 14.8}, "BEB_rate_coefficient_for_Maxwellian_electrons_m³_per_s": {"kT = 2 eV": 1.9e-16, "kT = 3 eV": 1.8e-15, "kT = 5 eV": 1.4e-14, "kT = 10 eV": 8.3e-14}, "agreement": "Its first level, at 10.38 eV, is 1% above ωB97M-V's vertical ionisation energy. Its peak is 18% above that on Hartree–Fock's levels, and its rate at kT = 3 eV is 23% above theirs."}, "in_ωB97M-V": {"dipole_moment_D": 2.3, "mean_polarisability_Å³": 11.2}, "atoms_in_ωB97X-D3(BJ)_Å": "Ta 0.000 0.000 0.000; F 1.342 -1.090 -0.689; F -1.312 -1.230 -0.566; F -0.622 -0.114 1.750; F 1.249 1.317 0.478; C -2.342 0.861 -2.230; S -0.923 1.638 -1.396; H -2.763 1.622 -2.886; H -2.018 0.007 -2.819; H -3.088 0.549 -1.504", "run_times": ["ωB97X-D3(BJ) relaxations of a neutral species, with its vibrations, and its single points in four functionals and with spin–orbit coupling, and its ions at that structure, its Hartree–Fock orbitals and its dipole in small fields, in PySCF (10 atoms): 805 s on 8 vCPUs (AMD EPYC).", "ωB97X-D3(BJ) single points of a neutral and its cation, with the neutral's Hartree–Fock orbitals and G0W0 levels, in PySCF (10 atoms): 58 s on 8 vCPUs (AMD EPYC)."]}